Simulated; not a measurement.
{"guest": "Cl", "face": "Mo(321)", "about": "Cl on the face and between the atoms under it. That bears on whether it gathers at the face of a growing film of Mo, or is buried in it. The face was cut from the crystal with a = 3.15 Å. It has narrow (110) terraces, between close-packed steps.", "coverage": "1 Cl atom in the cell, or 1.8 on each nm²", "method": "Plane-wave PAW DFT in VASP 6.6.1, with its usual datasets at 450 eV. rev-vdW-DF2 made the structures, from the proposals of the learned potential PET-MAD. RPBE, BEEF-vdW and r²SCAN+rVV10 are single points on those, with all lengths scaled to each one's own lattice. The face is an ideal one, in a small cell with no other defect, and energies are electronic unless they say otherwise. The slab is Mo39, 9.9 Å thick with its lowest 12 atoms held, in a cell of 0.56 nm² by 23.6 Å. Its k-mesh is 3×3 for structures and 4×5 shifted for energies, which are extrapolated from a Gaussian smearing of 0.2 eV, and have a dipole correction. The slab's runs have no spin, and each state was tested for a magnet from one start in rev-vdW-DF2. Against rev-vdW-DF2's, lengths are +0.9% in RPBE, +0.6% in BEEF-vdW, +0.0% in r²SCAN+rVV10. A depth is measured from the surface that a ball of radius 4 Å traces as it rolls over the film's nuclei. An atom is on the face where that is negative, shallow down to 2.15 Å, and deep from there to 4.3 Å.", "search": "PET-MAD relaxed 224 starts of the atom, on the face and under it, and found 14 minima that leave the other atoms on their sites. DFT relaxed the lowest few of each zone, and also started in up to three shallow holes where PET-MAD has no minimum. A zone's state is the lowest that ended there. Any structure in which whole planes of the film had slid was set aside, even if lower, since these values are for the unfaulted film.", "known_errors": ["Our check against measurements, mostly quoted ones, had only lone atoms in pure metals, with no halogen and only two on a lattice site. It added the interstitials' zero-point energies. For the deepest H's energy against the enthalpy of solution in the bulk, in 14 cases (H), rev-vdW-DF2 was off by a mean 0.11 eV (24% of their mean size), and by 21% in the changes between them, which met our mark. The first figure is 42% in RPBE, 52% in BEEF-vdW and 23% in r²SCAN+rVV10. For the face's state against the deepest, beside the enthalpy of segregation, in 15 cases (C, S, Si and H), rev-vdW-DF2 was off by a mean 0.29 eV (23% of their mean size), and by 56% in the changes between them, which missed our mark. The first figure is 25% in RPBE, 25% in BEEF-vdW and 30% in r²SCAN+rVV10. Those on a lattice site were off by 0.70 eV (50%) and 0.75 eV (79%), against measurements that we had marked beforehand as weak.", "In random samples, the differences between a case's states and tops moved by a mean 0.01 eV (1% of their mean size) and at most 0.10 eV, in 174 cases, with two more k-points each way in rev-vdW-DF2. Lone atoms' formation energies then moved by a mean 0.01 eV (1% of their mean size) and at most 0.14 eV, in 171 cases. The Bader charges' grid wasn't tested.", "Our DFT code, a second code with its own datasets, differed on the energies between states and tops by a mean 0.02 eV (1% of their mean size) and at most 0.14 eV, in 122 cases, and in r²SCAN+rVV10 by a mean 0.02 eV (1% of their mean size) and at most 0.15 eV, in 122 cases. It didn't repeat the formation energies.", "On lattice sites, a larger slab moved those differences in rev-vdW-DF2 by a mean 0.11 eV (13% of their mean size) and at most 0.53 eV, in 18 cases, and the formation energies by a mean 0.09 eV (5% of their mean size) and at most 0.59 eV, in 20 cases.", "Between the atoms, a larger slab moved those differences in rev-vdW-DF2 by a mean 0.08 eV (4% of their mean size) and at most 0.37 eV, in 9 cases, and the formation energies by a mean 0.05 eV (4% of their mean size) and at most 0.20 eV, in 9 cases.", "With three times the starts, on the same potential, 1 of 119 states and 1 of 15 tops were new or over 0.05 eV lower."], "states": {"on the face": {"formation_energy_eV": {"from": "HCl less ½ H2, in the gas", "rev-vdW-DF2": -2.41, "RPBE": -2.03, "BEEF-vdW": -2.28, "r²SCAN+rVV10": -2.58, "range": "0.55 eV, 24% of their mean size", "signs": "agree"}, "in_rev-vdW-DF2": {"depth_Å": -2.25, "height_over_the_clean_face's_outermost_atoms_Å": 2.07, "nearest_neighbours_Å": {"Mo": [2.45, 2.46]}, "bader_charge_e": -0.58, "largest_move_of_a_film_atom_Å": 0.11, "strain_energy_of_the_film_without_its_guests_on_the_structures_mesh_eV": 0.11, "wavenumbers_cm-1": "69 158 271", "it_and_its_neighbours_Å": "Cl 0.00 0.00 2.07; Mo -1.43 -0.24 0.09; Mo 1.39 -0.28 0.06"}}, "shallow": "No minimum was found that leaves the other atoms on their sites. DFT's starts there ended 1 on the face and 3 with one of the film's atoms moved by over 1.5 Å. The lowest structure at that depth, with one of the film's atoms moved by over 1.5 Å, lies +6.22 eV from the state on the face, in rev-vdW-DF2 on the structures' mesh.", "deep": "No minimum was found that leaves the other atoms on their sites. DFT's starts there ended 6 with one of the film's atoms moved by over 1.5 Å and 1 below the deep zone. The lowest structure at that depth, with one of the film's atoms moved by over 1.5 Å, lies +6.39 eV from the state on the face, in rev-vdW-DF2 on the structures' mesh."}, "run_times": ["rev-vdW-DF2 single points on a crystal at several volumes in VASP (1 atoms): 353 s on 16 vCPUs (AMD EPYC).", "RPBE single points on a crystal at several volumes in VASP (1 atoms): 25 s on 16 vCPUs (AMD EPYC).", "BEEF-vdW single points on a crystal at several volumes in VASP (1 atoms): 420 s on 16 vCPUs (AMD EPYC).", "r²SCAN+rVV10 single points on a crystal at several volumes in VASP (1 atoms): 94 s on 16 vCPUs (AMD EPYC).", "a search with the learned potential PET-MAD, 3 runs (39 to 40 atoms): 47 to 452 s each on 16 vCPUs (AMD EPYC).", "rev-vdW-DF2 relaxation of a slab in VASP, with the learned potential PET-MAD choosing the steps, 16 runs (39 to 40 atoms): 678 to 4,403 s each on 16 vCPUs (AMD EPYC, Intel Xeon).", "rev-vdW-DF2 single point on a slab in VASP, with Bader's charges by critic2, 2 runs (39 to 40 atoms): 517 to 615 s each on 16 vCPUs (Intel Xeon).", "RPBE, BEEF-vdW and r²SCAN+rVV10 single points on a slab in VASP, 2 runs (39 to 40 atoms): 2,217 to 3,189 s each on 16 vCPUs (AMD EPYC).", "rev-vdW-DF2 test for spin in VASP (39 atoms): 1,044 s on 16 vCPUs (AMD EPYC).", "rev-vdW-DF2 test for spin, force constants of a guest, and single point without it in VASP (40 atoms): 3,081 s on 16 vCPUs (AMD EPYC).", "rev-vdW-DF2 relaxation of a molecule, and its single points in four functionals, in VASP, 2 runs (2 atoms): 132 to 182 s each on 16 vCPUs (AMD EPYC)."]}